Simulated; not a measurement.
{"formula": "Ca2LaSe3", "space_group": "Immm", "property": "Bader charges", "method": {"name": "r²SCAN+rVV10, with Bader's analysis of the density", "program": "our DFT code", "known_error": "In our tests on over 100 crystals, our DFT code's and VASP's mean charges of an element differed by 0.01 e in the median, and by about 0.3 e at most, in perchlorates, where our DFT code's match a calculation with all the electrons."}, "notes": ["A Bader charge is not an oxidation state: in a salt it's usually smaller, and in an alloy it also counts how the atoms share the space.", "Our own script averages the atoms' charges, and gives any maximum of the density on a bond between two like atoms of a non-metal or metalloid to those atoms.", "Electrons between the atoms, as in an electride, count as an atom's unless the density has a maximum there."], "values": {"mean_charges_e": {"Ca": 1.45, "La": 1.64, "Se": -1.52}, "mean_basin_volumes_Å3": {"Ca": 14.0, "La": 22.9, "Se": 36.1}}, "structure": {"cell": {"a": 4.194, "b": 5.978, "c": 12.703}, "sites": [["Ca", "4i", 0, 0, 0.3334], ["La", "2a", 0, 0, 0], ["Se", "2d", 0.5, 0, 0.5], ["Se", "4j", 0.5, 0, 0.1727]], "relaxed_in": "r²SCAN+rVV10", "starting_structure": "a calculated one from the Alexandria database"}, "ground_state": {"method": "r²SCAN+rVV10", "program": "our DFT code", "energy_above_hull_meV_per_atom": 53, "magnetic_order": "none"}, "run_times": {"this_property": ["Our DFT code, r²SCAN+rVV10 single point with Bader charges (6 atoms, 540 k-points): 19 s on 4 vCPUs (AMD EPYC)."]}}